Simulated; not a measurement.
{"formula": "HoBe3As3", "space_group": "R-3", "property": "effective masses", "method": {"name": "r²SCAN without spin–orbit coupling or phonons, as the bare bands' conductivity masses, averaged over each edge's carriers at 300 K", "program": "Our DFT code and BoltzTraP2 26.3.1", "known_error": "We have no test with 4f electrons in the core, and in our tests against HSE06 with spin–orbit coupling, r²SCAN's mean masses were 8% off for the electrons of 12 semiconductors and 13% off for the holes of nine, which were mostly too light."}, "notes": ["A carrier's mass is the harmonic mean over directions.", "The distance to the next band is the least at one k-point, among the states within 0.1 eV of the edge.", "Real 4f levels, which are left out, can lie within the gap, and then take the place of a band edge.", "Spin–orbit coupling splits a degenerate valence top, and can make the holes' density-of-states mass lighter.", "Coordinates of k are in the reciprocal axes of the conventional cell.", "The remaining notes are on the crystal's structure and ground state.", "Ho is calculated as trivalent, with its 4f electrons held in the core, so their moment and levels are left out. Its PAW file is pslibrary's, regenerated with an added f projector that was set by agreement with VASP."], "caution": "The crystal's structure or ground state is in some doubt; see the notes after the results.", "values": {"electron_mass_mₑ": 0.44, "electron_masses_by_direction_mₑ": {"in the ab plane": 0.34, "along c": 0.97}, "electron_density_of_states_mass_mₑ": 1.7, "effective_density_of_conduction_states_at_300_K_per_cm3": 5.5e+19, "conduction_bottom_at": "zone-boundary point k = (0.5, 0, 0.5)", "distance_to_the_next_conduction_band_eV": 0.45, "hole_mass_mₑ": 0.28, "hole_masses_by_direction_mₑ": {"in the ab plane": 0.24, "along c": 0.43}, "hole_density_of_states_mass_mₑ": 0.5, "effective_density_of_valence_states_at_300_K_per_cm3": 8.9e+18, "valence_top_at": "Γ", "distance_to_the_next_valence_band_eV": 0.0}, "structure": {"cell": {"a": 6.609, "c": 19.672}, "sites": [["Ho", "6c", 0, 0, 0.1663], ["Be", "18f", 0.0007, 0.3302, 0.9579], ["As", "18f", 0.001, 0.3294, 0.4096]], "relaxed_in": "r²SCAN", "starting_structure": "a calculated one from the Alexandria database"}, "ground_state": {"method": "r²SCAN", "program": "our DFT code", "energy_above_hull_meV_per_atom": 0, "magnetic_order_without_4f_moments": "none"}, "notes_on_the_results": {"notes": ["Two bands meet at the valence top, to within 5 meV.", "The remaining notes are on the crystal's structure and ground state.", "In r²SCAN, a gap as narrow as this crystal's is often half the real one, or less."]}, "run_times": {"this_property": ["Our DFT code, r²SCAN single point with band energies, 6 runs (14 atoms, 100 k-points): from 8 s (bands at 43 k-points) to 38 s (bands at 320 k-points) on 16 vCPUs, summing to 2.0 min.", "BoltzTraP2, band interpolation and Boltzmann transport (14 atoms, 5 bands, 798 irreducible k-points): 25 s on 4 vCPUs (Intel Xeon).", "Together these used 34 vCPU-minutes."]}}